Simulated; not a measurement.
{"subject": "Segregation of C as an interstitial to the coincidence interface of NiAl(110) with bcc Ta(110)", "series": ["Guests as interstitials at the coincidence interface of NiAl(110) with bcc Ta(110), in which the guest changes", "C as an interstitial at the interfaces of NiAl (CsCl type), in which the other material or the faces that meet changes"], "method": "Plane-wave PAW r²SCAN, at a cutoff of 480 eV, with no spin–orbit coupling, zero-point energy or entropy. The periodic cell has 132 sites and one guest for every 0.70 nm² of the interface, 8.6 Å from its images. Its size is fixed, and its second interface, whose atoms are held, is 16.5 Å away across the NiAl. The learned potential PET-MAD proposed forms at the interface from 66 starts. r²SCAN relaxed 4 of those forms, mostly the likeliest to be lowest. The perfect crystal, in a cell of 128 sites, was searched likewise. Throughout, the perfect crystal included, the guest is an added atom. It may prefer another sort of site, which isn't compared here. The interface has more symmetry than the whole cell, so some of the forms that were relaxed may be near copies. Only the lowest of any that match is listed. A guest beside a vacancy wasn't tried, and a large one may lie lower there. Nor was it tried on the sites of the Ta or inside that, where it may lie lower. Relaxations ran to 0.015 eV/Å, looser than the program's default, on 6 k-points with a Gaussian smearing of 0.25 eV. Each energy is a single point on 34 k-points, at a smearing of 0.15 eV, with a search for lower electronic states, extrapolated to no smearing. In those the program solves a few k-points and interpolates to the rest, which isn't its default, and the search's trials take a coarser mesh. The other cells' meshes are about as dense. The other methods are such single points on r²SCAN's lowest structures, scaled to their own volume of NiAl: PBEsol (390 eV, lengths × 0.9993) and RPBE (390 eV, lengths × 1.0186). Neighbours are an element's atoms up to 1.25 times as far as its nearest. A segregation energy is a form's energy less that of the guest's lowest form in the perfect crystal, so a negative one means that the interface binds it. Whether the guest would dissolve or precipitate isn't tested.", "known_errors": "In our tests on 6 cases at interfaces, twice the area moved the lowest segregation energy by 0.04 eV on average (8% of the mean size, and at most 0.11 eV), and the change in the work of separation by 0.07 eV on average (8% of the mean size, and at most 0.18 eV). Harder searches on other potentials found a form over 0.05 eV lower, in the bulk or at the interface, in none of 20 random cases, and on the faces in 4 of 20. None of those tests had a compound wire or SiO2. An added guest in a conducting compound has many forms. ", "lab_check": "Too few measurements could be compared to pass or fail our segregation energies at interfaces. Against the only one, a loosely measured enthalpy at Al's interface with Al₂O₃, r²SCAN bound the guest too weakly, by 57% of the measured size.", "clean_interface": {"method": "r²SCAN", "surface_cells_of_wire_and_partner": [2, 3], "angle_between_their_shortest_lattice_vectors_deg": 0.0, "wire_strain_percent": 0, "partner_principal_strains_percent": [0.1, 0.1], "wire_thickness_A": 16.5, "partner_thickness_A": 9.3, "wire_atoms_in_a_full_layer": 12, "wire_atoms_added_at_the_interface": 12, "wires_outer_layers": [{"atoms": 12, "spacing_from_the_partners_first_layer_A": 2.31}], "pairs_across_the_interface": {"Al-Ta": {"shortest_A": 2.77, "within_3.49_A": {"pairs_per_nm2": 25.9, "mean_A": 2.9}}, "Ni-Ta": {"shortest_A": 2.67, "within_3.53_A": {"pairs_per_nm2": 25.9, "mean_A": 2.96}}}, "work_of_separation_J_m2": 3.84, "parted_face": "The faces keep the interface's own arrangement or number of atoms, so they aren't both perfect.", "work_of_adhesion_against_a_perfect_face_J_m2": 3.85, "work_of_parting_one_layer_within_the_wire_J_m2": 3.53, "found_by": "learned potentials' searches over translations and the number of the wire's formula units, with the lowest forms relaxed in r²SCAN. The orientation and termination were chosen, and the interface was kept sharp."}, "in_the_perfect_crystal": [{"form": "interstitial", "r²SCAN": {"nearest_site_of_the_clean_cell_A": 1.43, "guest_to_neighbours_A": {"Al": [1.85, 1.86], "Ni": [1.95, 1.95, 1.95, 1.95]}, "guest_Voronoi_volume_A3": 7.1, "largest_move_of_the_host_A": 0.42, "guest_Bader_charge_e": -1.99}}, {"form": "interstitial", "r²SCAN": {"nearest_site_of_the_clean_cell_A": 1.43, "guest_to_neighbours_A": {"Ni": [1.8, 1.8], "Al": [2.04, 2.04, 2.04, 2.04]}, "guest_Voronoi_volume_A3": 7.5, "largest_move_of_the_host_A": 0.37, "guest_Bader_charge_e": -2.45, "above_the_lowest_eV": 0.06}}], "at_the_interface": [{"form": "interstitial, 1.3 Å from the plane, towards the Ta", "r²SCAN": {"nearest_site_of_the_clean_cell_A": 1.91, "guest_to_neighbours_A": {"Ta": [2.07, 2.07, 2.13, 2.13, 2.2]}, "guest_Voronoi_volume_A3": 10.8, "largest_move_of_the_host_A": 0.17, "guest_Bader_charge_e": -1.81, "segregation_energy_eV": -3.68}}, {"form": "interstitial, on the plane", "r²SCAN": {"nearest_site_of_the_clean_cell_A": 1.81, "guest_to_neighbours_A": {"Ni": [2.0, 2.0], "Ta": [2.2, 2.2, 2.46, 2.46], "Al": [2.3, 2.32]}, "guest_Voronoi_volume_A3": 9.4, "largest_move_of_the_host_A": 0.21, "guest_Bader_charge_e": -1.93, "segregation_energy_eV": -3.5}}, {"form": "interstitial, on the plane", "r²SCAN": {"nearest_site_of_the_clean_cell_A": 1.68, "guest_to_neighbours_A": {"Ni": [1.9], "Al": [2.07, 2.11], "Ta": [2.08, 2.12, 2.22]}, "guest_Voronoi_volume_A3": 9.3, "largest_move_of_the_host_A": 0.36, "guest_Bader_charge_e": -2.22, "segregation_energy_eV": -2.62}}], "lowest_form": {"segregation_energy_eV": {"r²SCAN": -3.68, "PBEsol": -3.55, "RPBE": -3.5}, "agreement": "The methods agree on the sign. In r²SCAN, PBEsol and RPBE the interface binds the guest. They span 0.18 eV, or 5% of the largest."}, "cohesion": {"method": "The cell is parted between its two materials by 13 Å of vacuum, with a dipole correction, and relaxed. The change in the work of separation is the guest's energy on the faces less that in its lowest form at the interface (Rice and Wang's measure), so a positive one strengthens it and a negative one embrittles it. This is ideal brittle parting, with no plasticity, and it matters only as far as the guest gathers there. r²SCAN relaxed 3 of the potential's forms on the faces. The two materials stay joined at the cell's second interface.", "lab_check": "This sort missed its lab check, of the sign of a guest's effect on adhesion. With the guest in the lowest form that counted on either face, r²SCAN (in some cases r²SCAN+rVV10) had the right sign in 12 of 13 cases where it lowers a measured adhesion, and in 6 of 11 where it raises one (3 of 11 before we found values on oxides' faces unsound, and stopped counting them). With the guest kept on the wire's face those were 9 of 13 and 9 of 11. Most of the measurements are loose, and a bare face can be far more reactive than a real one.", "doubts": ["Some of these results are doubtful; see the notes after them."], "with_the_guest_on_the_face_of_the_wire": {"form": "added, 0.3 Å beyond the outermost plane of the face of NiAl", "r²SCAN": {"guest_to_neighbours_A": {"Ni": [1.8, 1.8], "Al": [2.05, 2.05, 2.33]}, "largest_move_of_the_host_A": 0.33, "guest_Bader_charge_e": -1.94, "change_in_work_function_eV": -0.06, "segregation_energy_eV": -2.13}, "change_in_work_of_separation_eV_per_guest": {"r²SCAN": 1.54, "PBEsol": 1.59, "RPBE": 1.66}, "at_this_coverage": {"r²SCAN": {"J_m2": 0.35, "percent_of_the_clean_work": 9.2}}, "agreement": "The methods agree on the sign. In r²SCAN, PBEsol and RPBE it raises the work of this parting, which isn't the easiest. They span 0.12 eV, or 7% of the largest."}, "with_the_guest_on_the_face_of_the_other_material": {"form": "added, 0.3 Å beyond the outermost plane of the face of Ta", "r²SCAN": {"guest_to_neighbours_A": {"Ta": [2.05, 2.05, 2.21, 2.21, 2.45]}, "largest_move_of_the_host_A": 0.39, "guest_Bader_charge_e": -1.85, "change_in_work_function_eV": -0.04, "segregation_energy_eV": -4.41}, "change_in_work_of_separation_eV_per_guest": {"r²SCAN": -0.73, "PBEsol": -0.52, "RPBE": -0.6}, "at_this_coverage": {"r²SCAN": {"J_m2": -0.17, "percent_of_the_clean_work": -4.4}}, "agreement": "The methods agree on the sign. In r²SCAN, PBEsol and RPBE it lowers the work of separation of the interface. They span 0.21 eV, or 29% of the largest."}, "notes_on_the_results": {"doubts": ["The clean NiAl parts more easily within itself, so this isn't where the joint would break, and its own atoms may also gain by staying on the other face."]}}, "structure": {"about": "The lowest form at the interface, relaxed in r²SCAN, in Å, from the guest outwards. The interface is normal to z.", "cell": [[8.591, 0.0, 0.0], [2.864, 8.099, 0.0], [1.908, 0.719, 25.813]], "atoms": "C 0.00 0.00 0.00; Ta 1.35 1.56 -0.18; Ta -1.35 -1.56 -0.18; Ta 1.58 -1.42 -0.14; Ta -1.59 1.41 -0.15; Ta 0.01 0.00 2.20; Ni 1.50 0.01 -2.53; Ni -1.52 -0.02 -2.53; Al -0.04 2.03 -2.51; Al 0.03 -2.05 -2.51; Ta -2.87 -0.01 2.18; Ta 2.89 0.00 2.18; Ta 0.90 -2.73 2.23; Ta -0.93 2.73 2.22; Ta 1.95 2.73 2.25; Ta 0.03 -4.05 -0.20; Ta -1.98 -2.73 2.26; Al 2.84 2.06 -2.52; Al -2.86 -2.08 -2.52; Al 2.89 -2.06 -2.49; Al -2.90 2.05 -2.50; Ta 4.16 1.42 -0.17; Ta -4.17 -1.42 -0.17; Al -0.01 -0.01 -4.49; Ta 1.00 1.37 4.51; Ta -0.98 -1.35 4.56; Ni -1.44 -4.06 -2.43; Ni 1.43 -4.05 -2.48; Ni -4.30 -0.01 -2.47; Ta -2.91 -4.04 -0.21; Ta -1.87 1.37 4.49; Ta 1.89 -1.35 4.54; Ni 1.43 1.99 -4.52; Ni -1.46 1.99 -4.52; Ni -1.44 -2.02 -4.52; Ni 1.45 -2.02 -4.52; Al 2.87 -0.01 -4.53; Al -2.88 -0.01 -4.53; Ta 4.81 2.71 2.20; Ta -4.84 -2.71 2.21; Ta -0.05 4.03 4.52; Al -0.01 -4.05 -4.51; Ta 3.86 1.36 4.49; Ta -3.84 -1.35 4.54; Ni -4.31 -4.07 -2.48; Ni 4.28 2.00 -4.52; Ni -4.30 -2.02 -4.52; Ta 2.82 4.03 4.52; Ni 1.42 -0.02 -6.53; Ni -1.43 -0.02 -6.53; Al -2.86 -4.07 -4.51; Ta 0.31 0.06 6.83; Al -0.01 2.01 -6.54; Al 0.00 -2.04 -6.54; Ta -5.73 -4.05 -0.22; Ta -2.55 0.06 6.83; Ta 0.62 -2.77 6.83; Al 2.86 2.01 -6.54; Al -2.87 2.01 -6.54; Al 2.86 -2.04 -6.55; Al -2.87 -2.04 -6.55; Ta -0.96 2.69 6.90; Ta 3.18 0.06 6.83; Ta 1.90 2.69 6.90; Ta -2.25 -2.77 6.83; Ni -1.44 -4.07 -6.53; Ni 1.43 -4.07 -6.53; Ni -4.30 -0.02 -6.55; Ta 3.48 -2.77 6.83; Ta 5.69 4.03 4.50; Al -5.73 -4.06 -4.52; Al -0.01 -0.02 -8.56; Ta 4.77 2.69 6.90; Ni -4.30 -4.06 -6.53; Ni 1.42 2.00 -8.56; Ni -1.44 2.00 -8.56; Ni 1.42 -2.04 -8.57; Ni -1.43 -2.04 -8.57; Al 2.86 -0.02 -8.56; Al -2.87 -0.02 -8.56; Ni 0.47 -1.35 9.12; Al -1.00 0.71 9.18; Al 1.86 0.71 9.18; Al -0.01 -4.07 -8.56; Ni -2.39 -1.35 9.12; Ni 0.47 2.71 9.15; Ni 4.29 2.00 -8.56; Ni -4.30 -2.04 -8.57; Ni 3.34 -1.35 9.12; Al -0.92 -3.40 9.18; Ni -2.39 2.71 9.15; Al -2.87 -4.07 -8.56; Al 1.94 -3.40 9.18; Ni 3.33 2.71 9.15; Al 4.73 0.71 9.18; Al -3.79 -3.40 9.18; Ni 1.42 -0.03 -10.58; Ni -1.44 -0.03 -10.58; Al -0.01 2.00 -10.58; Al -0.01 -2.05 -10.59; Al -5.73 -4.07 -8.56; Al 2.86 2.00 -10.58; Al -2.87 2.00 -10.58; Al 2.86 -2.05 -10.59; Al -2.87 -2.05 -10.59; Ni 0.46 0.66 11.19; Al -0.96 -1.34 11.17; Al 1.90 -1.34 11.17; Ni -4.30 -0.03 -10.58; Ni 1.43 -4.07 -10.58; Ni -1.44 -4.07 -10.58; Ni -2.40 0.66 11.19; Al -0.96 2.71 11.19; Al 1.90 2.71 11.19; Ni 0.48 -3.34 11.19; Ni 3.32 0.66 11.19; Al -3.82 -1.34 11.17; Ni -2.38 -3.34 11.19; Ni -4.30 -4.07 -10.58; Ni 3.34 -3.34 11.19; Al 4.77 2.71 11.19; Al -0.01 -0.03 -12.60; Ni 1.43 1.99 -12.60; Ni -1.44 1.99 -12.60; Ni 1.43 -2.06 -12.61; Ni -1.44 -2.06 -12.61; Al 2.86 -0.03 -12.60; Al -2.87 -0.03 -12.60; Al 0.00 -4.08 -12.60; Ni -4.30 1.99 -12.60; Ni -4.30 -2.06 -12.61; Al -2.87 -4.08 -12.60; Al -5.73 -4.08 -12.60"}, "run_times": ["relaxations with the learned potential PET-MAD, which propose the guest's sites, 3 runs (128 to 132 atoms): 73 to 245 s each on 16 vCPUs (AMD EPYC, Intel Xeon).", "r²SCAN relaxation, 14 runs (128 to 133 atoms): 86 to 1,087 s each on 8 vCPUs (AMD EPYC, Intel Xeon).", "r²SCAN single point, with a search for lower electronic states, in the DFT code, 9 runs (128 to 133 atoms): 30 to 100 s each on one H200.", "r²SCAN single point, with a search for lower electronic states, in the DFT code (129 atoms): 35 s on one H100.", "PBEsol stresses of the perfect crystal, for its lattice, in the DFT code (2 atoms): 5 s on 16 vCPUs (AMD EPYC).", "PBEsol single point, with a search for lower electronic states, in the DFT code, 8 runs (128 to 133 atoms): 18 to 33 s each on one H200.", "RPBE stresses of the perfect crystal, for its lattice, in the DFT code (2 atoms): 7 s on 16 vCPUs (AMD EPYC).", "RPBE single point, with a search for lower electronic states, in the DFT code (129 atoms): 31 s on one H100.", "RPBE single point, with a search for lower electronic states, in the DFT code, 7 runs (128 to 133 atoms): 18 to 39 s each on one H200.", "r²SCAN single point, with a search for lower electronic states, in the DFT code, 2 runs (132 to 133 atoms): 678 to 2,038 s each on 16 vCPUs (AMD EPYC, Intel Xeon)."]}